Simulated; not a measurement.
{"formula": "SrInBi", "space_group": "Pnma", "property": "optical response and colour of a metal", "method": {"name": "r²SCAN+rVV10", "program": "dft", "known_error": "In our tests on 21 metals, its reflectance near 633 nm missed the measured one by 4 percentage points in the median, but by 19 to 28 in copper, TiN and AuAl₂, and in an earlier test by 38 in VN."}, "notes": ["The spectrum is that of independent particles, without local fields or spin–orbit coupling. The free electrons' damping isn't calculated, but taken as 0.1 eV. The transitions between bands are smeared by 0.1 eV, and their lifetimes, which would smooth peaks and dips, are left out.", "A reflectance is a flat surface's at normal incidence, and the colour is that of its mirror reflection in daylight. They and ε are means over polarisations. The film is free-standing and has that mean ε, and the sunlight is AM1.5G. The sphere is far smaller than the wavelength, and a value for a range is a mean over photon energy."], "caution": "Some of these results are doubtful; see the notes after them.", "structure": {"cell": {"a": 8.256, "b": 5.033, "c": 10.002}, "sites": [["Sr", "4c", 0.1431, 0.25, 0.1739], ["In", "4c", 0.4911, 0.25, 0.9328], ["Bi", "4c", 0.1426, 0.25, 0.835]], "relaxed_in": "r²SCAN+rVV10", "starting_structure": "a calculated one from the Alexandria database"}, "values": {"unscreened_plasma_energy_of_free_electrons_eV": null, "polarisation_of_plasmon_and_onset": "none, as they are those of the mean ε", "lowest_plasmon_eV": null, "interband_onset_eV": null, "reflectance_percent": {"450 nm": 50, "550 nm": 50, "633 nm": 46, "650 nm": 45}, "permittivity_at_633_nm": {"ε1": 12, "ε2": 17}, "interband_ε2": {"0.5 eV": 20, "0.75 eV": 7.8, "1 eV": 6.4, "1.25 eV": 9.8, "1.5 eV": 15, "2 eV": 17, "3 eV": 15, "5 eV": 5.6}, "colour_CIELAB": {"L*": 76, "a*": -3, "b*": -1, "C*": 3}, "sunlight_absorbed_by_an_opaque_piece_percent": 55, "daylight_through_a_10_nm_film_percent": 22, "width_of_hyperbolic_range_eV": 0.0, "absorption_of_a_small_sphere_in_water_um2_per_um3": {"400 to 700 nm": 11, "700 to 1350 nm": 4.1}, "mean_interband_ε2_from_800_to_2500_nm": 10}, "ground_state": {"method": "r²SCAN+rVV10", "program": "dft", "energy_above_hull_meV_per_atom": 15, "magnetic_order": "none"}, "notes_on_the_results": {"notes": ["In this method it is a semimetal, whose few free carriers depend on how the Fermi level is smeared. Their plasma energy comes out about 1.4 eV (1.1 along a, 1.7 along b and 1.4 along c), which is too rough to count as a value, and the plasmon gets none either.", "Up to 8 eV, the mean ε₂ of the transitions between bands has a local peak of 21 at 2.4 eV. It is already over 1 at 0.3 eV, the lowest energy that is looked at, so no onset is given.", "At 633 nm, by axis, ε is 6.3 + 28i along a, 13 + 5.2i along b and 18 + 19i along c. Depending on the polarisation, it reflects 56% along a, 34% along b and 48% along c, a contrast of 22 points.", "The absorption of a small sphere of it in water has no strong, clear peak between 0.5 and 5 eV, but rises to 100 μm² per μm³ by 5 eV. The sphere's plasmon needs ε₁ near −3.5 and a small ε₂.", "From 2.41 eV to 4.15 eV, ε₁ is negative for one polarisation and positive for another, and that is the widest of several such stretches. But to count as hyperbolic it has to be larger in size than ε₂ in both, and no such range is 0.05 eV wide. Within that stretch it comes nearest at 3.00 eV, where ε is −4.8 + 14i along a, 3.8 + 12i along b and 0.92 + 19i along c.", "The remaining notes are on the crystal's structure and ground state.", "The ground state's bands, in r²SCAN+rVV10, touch or overlap only slightly, and that functional can close a real gap."]}, "run_times": {"this_property": ["r²SCAN+rVV10 single point with independent-particle optics (12 atoms, 144 k-points, 72-point k-mesh for the optics, 208 bands, k·p interpolation between the k-points): 40 s on 16 vCPUs (AMD EPYC)."]}}